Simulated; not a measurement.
{"property": "how strain changes a hop's barrier", "host": "zinc-blende ZnS", "formula": "ZnS", "defect": "an interstitial Ga", "symbol": "Ga_i", "method": "Plane-wave PAW DFT, in a supercell of 256 sites with one k-point away from Γ, Gaussian smearing of 0.01 eV and no symmetry, at 0 K and without vibrations, dispersion or spin–orbit coupling. The starts are the lowest form and the highest saddle of the lowest path for long-range travel that a search with elastic bands had found in r²SCAN, without strain and with an older build. r²SCAN relaxed the atoms to 0.005 eV/Å without strain, and to 0.01 at each strain of the series. The saddle, to twice those forces, came from a minimum-mode search that tested its curvature and order once but not its ends, and was mostly followed by relaxations across that mode and our own Newton steps along it. HSE06 and PBEsol each moved the atoms again, without strain. Each method has its own lattice and elastic constants, and its cutoff's middle is 450 eV in r²SCAN, 390 eV in HSE06 and 390 eV in PBEsol. Each relaxed cell was searched for lower electronic states. A strained one starts from the unstrained structure and magnetic order, so another form may come lower under strain. Dipoles come from the stress less the perfect supercell's, averaged over the defect's own symmetry. Charged formation energies have Kumagai and Oba's correction, with r²SCAN's static permittivity and its slope in the strain. Their dipoles take the band edge's own slope, in place of the program's estimated offset. A barrier is a plain difference of energies.", "known_error": "This kind missed its check against measurements. The main methods missed five measured migration volumes, all small, by 93% of their mean size on average. Only one was in a host with a gap, germanium, where r²SCAN has the right sign but over twice the size. No saddle's anisotropy was checked. A migration volume can depend on the supercell's size, mostly in oxides and Ge. In r²SCAN a larger supercell changed 13 of 77 migration volumes by over 10% and 0.5 Å³, with a median of 19% among those. Ten of them were among the 32 in oxides, and two among the five in Ge.", "definitions": "Strain and stress are positive in tension. The conventional cell's a lies along x and its b in the plane of x and y, and tensors are listed as xx, yy, zz, yz, xz and xy. The elastic dipole is minus the formation energy's slope in the strain, with the atoms' chemical potentials fixed. The relaxation volume is that energy's slope in the pressure, where 1 Å³ is 6.24 meV/GPa. It's the crystal's change of volume at a fixed number of sites. An atom's listed neighbours are only its nearest, and may leave out bonds that are over about a tenth longer. A charged defect's values depend on where its electrons go, and have the Fermi level tied to the valence band's top unless they name the conduction band. Where a strain splits either edge, dipoles and slopes take its mean. The barrier is the saddle's energy over the lowest form's, which needn't lie beside it, and leaves out the defect's formation. The migration dipole is the saddle's less the mean over the lowest form's orientations, and a positive migration volume means that pressure raises the barrier. Under biaxial strain the crystal is a film on the named plane with a free face, and under uniaxial stress a bar along the named direction with free sides, both by linear elasticity. Planes or directions that are alike in r²SCAN are listed apart where another method tells them apart. They may be alike only by chance. Otherwise that method's state has less symmetry, or a slight distortion was averaged away in r²SCAN, and then which of them is singled out is arbitrary. Slopes are for the printed orientation under each equivalent plane or direction. The series takes at each sign the one that lowers the energy most, as if the defect could turn, and does so for the form and the saddle separately, so it gives the easiest copy of this hop, which needn't be enough for long-range travel. The barrier's slopes hold only while a strain splits the lowest form's orientations by less than kT.", "notes": ["In its lowest form the added Ga has taken a site of Zn, and the atom between the sites is the Zn that it ousted.", "Another path's top lay within 0.15 eV of this saddle, and could come lower under strain.", "This charge needn't be the stable one at a given Fermi level."], "host_crystal": {"space_group": "F-43m", "a_b_c_Å": {"r²SCAN": [5.39, 5.39, 5.39], "HSE06": [5.425, 5.425, 5.425], "PBEsol": [5.357, 5.357, 5.357]}, "volume_per_atom_Å3": {"r²SCAN": 19.58, "HSE06": 19.96, "PBEsol": 19.21}, "bulk_modulus_GPa": {"r²SCAN": 79, "HSE06": 75, "PBEsol": 79}, "elastic_constants_in_r²SCAN_GPa": {"C11": 107, "C12": 64, "C44": 50}, "band_gap_eV": {"r²SCAN": 2.71, "HSE06": 3.28, "PBEsol": 2.09}, "gap_under_pressure_meV_per_GPa": {"r²SCAN": 58.5, "HSE06": 63.2, "PBEsol": 54.6}}, "lowest_form": {"charge": 3, "net_spin_μB": 0, "structure_in_r²SCAN": {"point_group_within_0.04_Å": "3m", "in_words": "One Ga has 4 S at 2.28 to 2.30 Å, and lies on a site of Zn, which in the perfect crystal has 4 neighbours at a mean 2.33 Å. One Zn lies between the sites, with 4 S at 2.31 to 2.34 Å.", "nearest_atoms_Å": ["Zn 1.37 -1.37 1.37", "Ga -1.37 1.37 -1.37", "S -2.69 2.69 -2.69", "S -0.05 2.71 -0.05", "S -0.05 0.05 -2.71", "S -2.71 0.05 -0.05", "S 2.70 -2.70 2.70", "S 2.69 0.00 0.00", "S 0.00 0.00 2.69", "S 0.00 -2.69 0.00"]}, "Bader_charges_and_volumes_in_r²SCAN": "Ga +1.35 e and 12.6 Å³; Zn +0.94 e and 11.4 Å³; the perfect host's S -0.97 e and 26.1 Å³; the perfect host's Zn +0.97 e and 13.1 Å³", "elastic_dipole_eV": {"r²SCAN": [14.9, 14.9, 14.9, -0.1, 0.1, -0.1], "HSE06": [14.1, 14.1, 14.1, -0.1, 0.1, -0.1], "PBEsol": [14.6, 14.6, 14.6, -0.1, 0.1, -0.1]}, "relaxation_volume_Å3": {"r²SCAN": 30.3, "HSE06": 30.2, "PBEsol": 29.7}, "relaxation_volume_with_the_Fermi_level_at_the_conduction_band_Å3": {"r²SCAN": 58.4, "HSE06": 60.5, "PBEsol": 56.0}}, "saddle": {"charge": 3, "net_spin_μB": 0, "structure_in_r²SCAN": {"point_group_within_0.04_Å": "1", "in_words": "One Ga lies between the sites, with 3 S at 2.21 to 2.44 Å and 1 S at 2.62 Å. One Zn lies between the sites, with 3 S at 2.19 to 2.38 Å. A site of Zn, which in the perfect crystal has 4 neighbours at a mean 2.33 Å, is empty, with 1 S at 2.08 Å, 1 S at 2.32 Å and 2 S at 2.59 to 2.62 Å from its middle. The host's other largest moves are Zn by 0.40 Å, S by 0.36 Å, Zn by 0.33 Å and Zn by 0.32 Å.", "nearest_atoms_Å": ["Zn 1.00 -0.87 0.16", "Ga -1.15 0.84 0.22", "S 1.15 1.34 0.88", "S 1.63 -1.50 -1.85", "S -1.38 1.54 -1.87", "S -1.19 -1.33 0.95", "S -3.62 1.34 0.92", "Zn -2.66 3.09 -0.49", "Zn -2.64 0.04 2.64", "Zn 0.29 -2.87 2.52"]}, "Bader_charges_and_volumes_in_r²SCAN": "Ga +1.27 e and 12.2 Å³; Zn +0.94 e and 13.1 Å³", "elastic_dipole_eV": {"r²SCAN": [12.7, 18.2, 17.9, 0.0, 0.3, -2.6], "HSE06": [12.7, 17.9, 17.5, -0.1, 0.8, -3.0], "PBEsol": [13.6, 17.4, 16.9, -0.3, -0.3, -2.2]}, "relaxation_volume_Å3": {"r²SCAN": 33.1, "HSE06": 34.3, "PBEsol": 32.4}, "relaxation_volume_with_the_Fermi_level_at_the_conduction_band_Å3": {"r²SCAN": 61.2, "HSE06": 64.6, "PBEsol": 58.7}}, "hop": {"largest_moves_between_its_ends": "Zn by (-2.5, 0.0, 0.0) Å and Ga by (-2.5, 0.0, 0.0) Å", "barrier_eV": {"r²SCAN": 2.05, "HSE06": 2.08, "PBEsol": 1.9}, "migration_dipole_eV": {"r²SCAN": [-2.2, 3.4, 3.0, 0.0, 0.3, -2.6], "HSE06": [-1.4, 3.8, 3.4, -0.1, 0.8, -3.0], "PBEsol": [-1.1, 2.8, 2.3, -0.3, -0.3, -2.2]}, "migration_volume_Å3": {"r²SCAN": 2.9, "HSE06": 4.1, "PBEsol": 2.7}, "slopes_of_the_barrier": {"meV_per_%_of_biaxial_strain": {"(0 0 1)": {"r²SCAN": 24, "HSE06": 16, "PBEsol": 11}, "(0 1 0)": {"r²SCAN": 32, "HSE06": 25, "PBEsol": 21}, "(1 0 0)": {"r²SCAN": -90, "HSE06": -89, "PBEsol": -63}}, "meV_per_%_of_strain_under_uniaxial_stress": {"[1 1 0]": {"r²SCAN": 37, "HSE06": 38, "PBEsol": 27}, "[1 -1 0]": {"r²SCAN": -13, "HSE06": -21, "PBEsol": -16}, "[1 0 -1]": {"r²SCAN": 19, "HSE06": 20, "PBEsol": 8}, "[0 1 1]": {"r²SCAN": -47, "HSE06": -44, "PBEsol": -29}, "[0 1 -1]": {"r²SCAN": -46, "HSE06": -46, "PBEsol": -36}, "[1 0 1]": {"r²SCAN": 14, "HSE06": 5, "PBEsol": 14}}}, "classical_rates_with_an_assumed_prefactor_of_1e13_per_s": {"at_400_°C": {"log10_of_hops_per_s": {"r²SCAN": -2.4, "HSE06": -2.5, "PBEsol": -1.2}, "factor_at_1_GPa_of_pressure": {"r²SCAN": 0.73, "HSE06": 0.64, "PBEsol": 0.75}, "range_of_the_methods_in_decades": 1.3}}}, "agreement_of_the_methods": "Each of the defect's volumes and slopes has 3 methods. Of the 14 that aren't close to zero, they agree on every sign, and their range is a median 32% of the largest size.", "series_in_r²SCAN": {"hydrostatic_pressure": {"volume_change_%": [-1.5, 0.0, 1.5], "pressure_GPa": [1.22, 0.0, -1.14], "lowest_form": {"mean_distance_from_Ga_to_its_4_nearest_S_Å": [2.289, 2.298, 2.307]}, "saddle": {"mean_distance_from_Ga_to_its_3_nearest_S_Å": [2.315, 2.314, 2.312]}, "barrier_eV": [2.07, 2.054, 2.027]}, "biaxial_strain_on_(0 0 1)_unless_another_is_named": {"strain_%": [-2.0, -1.0, 0.0, 1.0, 2.0], "stress_GPa": [-2.03, -0.98, 0.0, 0.92, 1.78], "volume_change_per_unit_strain": 0.8, "lowest_form": {"mean_distance_from_Ga_to_its_4_nearest_S_Å": [2.288, 2.293, 2.298, 2.303, 2.308]}, "saddle": {"plane": ["(0 1 0)", "(0 1 0)", null, "(1 0 0)", "(1 0 0)"], "mean_distance_from_Ga_to_its_3_nearest_S_Å": [2.312, 2.314, 2.314, 2.293, 2.408]}, "barrier_eV": [1.956, 2.013, 2.054, 1.956, 1.833]}, "uniaxial_stress_along_[1 1 0]_unless_another_is_named": {"strain_%": [-1.0, 0.0, 1.0], "stress_GPa": [-0.99, 0.0, 0.96], "volume_change_per_unit_strain": 0.41, "lowest_form": {"direction": ["[1 1 0]", null, "[1 -1 0]"], "mean_distance_from_Ga_to_its_4_nearest_S_Å": [2.295, 2.298, 2.3]}, "saddle": {"direction": ["[1 1 0]", null, "[0 1 1]"], "mean_distance_from_Ga_to_its_3_nearest_S_Å": [2.312, 2.314, 2.292]}, "barrier_eV": [2.017, 2.054, 2.006]}}, "run_times": ["r²SCAN relaxation and search for lower states of the perfect supercell, in the DFT code (256 atoms): 191 s on 32 vCPUs (AMD EPYC).", "r²SCAN relaxation and search for lower states, in the DFT code (257 atoms): 286 s on 32 vCPUs (AMD EPYC 9755).", "r²SCAN relaxations and searches for lower states under strain of the perfect supercell, in the DFT code, 7 runs (256 atoms): 303 to 923 s each on 32 vCPUs (AMD EPYC, Intel Xeon).", "r²SCAN relaxations and searches for lower states under strain, in the DFT code (257 atoms): 1,818 s on 32 vCPUs (AMD EPYC 9755).", "r²SCAN saddle search and search for lower states, in the DFT code (257 atoms): 1,054 s on 32 vCPUs (Intel Xeon 6975P-C).", "r²SCAN saddle searches and searches for lower states under strain, in the DFT code (257 atoms): 5,039 s on 32 vCPUs (AMD EPYC 9755).", "HSE06 relaxation and search for lower states of the perfect supercell, in the DFT code (256 atoms): 50 s on one H200.", "HSE06 relaxation and search for lower states, in the DFT code (257 atoms): 57 s on one H100.", "HSE06 saddle search and search for lower states, in the DFT code (257 atoms): 173 s on one H100.", "PBEsol relaxation and search for lower states of the perfect supercell, in the DFT code (256 atoms): 278 s on 16 vCPUs (Intel Xeon).", "PBEsol relaxation and search for lower states, in the DFT code (257 atoms): 300 s on 16 vCPUs (AMD EPYC 9755).", "PBEsol saddle search and search for lower states, in the DFT code (257 atoms): 1,442 s on 16 vCPUs (AMD EPYC 9755)."]}